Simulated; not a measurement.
{"formula": "AgAu5Ga", "space_group": "P4/mmm", "property": "relaxed structure and formation energy", "method": {"name": "r²SCAN", "program": "dft", "known_error": "On alloys and other crystals with few anions or none in our tests, it missed measured formation enthalpies by 0.05 eV per atom and volumes by 1.5% on average. Its competing phases and elements may have used any of our builds. Put on one zero, their energies agreed within 0.13 meV per atom in nine of ten, but about one magnetic run in fifty ended in another state."}, "notes": ["A learned potential took the relaxation's first steps, and DFT finished it. No distortion of lower symmetry was looked for, except any that an order of spins or orbitals brings, so the crystal may be unstable against one.", "The values with spin–orbit coupling rest on a further run, with no atom moved. All the others leave it out.", "The hull is built from a list of measured and predicted phases of these elements, in the same method. Most of those were relaxed by a learned potential and then loosely by DFT, which in a few left the potential's cell as it was.", "In our tests the cohesive energies of 22 transition metals missed by 0.4 eV per atom on average, and a compound carries its elements' errors in proportion.", "The states at the Fermi level are averaged over about 0.1 eV.", "A label such as Au1 counts that element's sites, in the structure's order.", "The formation energy is relative to fcc Ag, fcc Au and α-Ga.", "Our list of phases has no other structure of this formula, so none was compared."], "values": {"formation_energy_eV_per_atom": -0.088, "energy_above_hull_meV_per_atom": 13, "cohesive_energy_eV_per_atom": 3.35, "band_gap_eV": 0.0, "states_at_fermi_level_per_eV_per_atom": 0.29, "unenhanced_sommerfeld_coefficient_mJ_per_K2_per_mol_of_atoms": 0.68, "density_g_per_cm3": 15.33, "volume_Å3_per_atom": 17.99, "magnetic_order": "none", "formation_energy_with_spin_orbit_eV_per_atom": -0.086, "band_gap_with_spin_orbit_eV": 0.0, "states_at_fermi_level_with_spin_orbit_per_eV_per_atom": 0.3, "dimensions_of_bonding": 3, "is_polar": false, "nearest_neighbours_Å": {"Au–Ga": 2.61, "Ag–Au": 2.92, "Au–Au": 2.92}, "neighbours": {"Ag": "12 Au (8 at 2.92 and 4 at 2.95 Å) [cuboctahedron]", "Au1": "8 Au at 2.92 Å and 4 Ag at 2.95 Å [cuboctahedron]", "Au2": "2 Ga at 2.61 Å (106° apart), 2 Ag at 2.92 Å and 7 Au (2 at 2.92, 4 at 2.95 and 1 at 3.14 Å)", "Ga": "8 Au at 2.61 Å [cube]"}, "lowest_mixture_of_other_formulas": [{"formula": "AgAu3", "space_group": "Pm-3m", "share_of_atoms": 0.514, "formation_energy_eV_per_atom": -0.06, "structure_is_from": "the Materials Project"}, {"formula": "Au3Ga2", "space_group": "Pnma", "share_of_atoms": 0.357, "formation_energy_eV_per_atom": -0.187, "structure_is_from": "Alexandria"}, {"formula": "AgAu8", "space_group": "I4/mmm", "share_of_atoms": 0.129, "formation_energy_eV_per_atom": -0.028, "structure_is_from": "Alexandria"}], "energy_above_that_mixture_meV_per_atom": 13}, "structure": {"cell": {"a": 4.175, "c": 7.225}, "sites": [["Ag", "1a", 0, 0, 0], ["Au", "1c", 0.5, 0.5, 0], ["Au", "4i", 0, 0.5, 0.283], ["Ga", "1d", 0.5, 0.5, 0.5]], "relaxed_in": "r²SCAN", "before_relaxation": {"source": "a calculated one from the Alexandria database", "space_group": "P4/mmm", "cell": {"a": 4.23, "c": 7.283}, "sites": [["Ag", "1a", 0, 0, 0], ["Au", "1c", 0.5, 0.5, 0], ["Au", "4i", 0, 0.5, 0.283], ["Ga", "1d", 0.5, 0.5, 0.5]]}}, "notes_on_the_results": {"notes": ["The relaxed crystal is itself among the listed phases, one from Alexandria.", "No lower state came from starting with parallel spins."]}, "run_times": {"relaxation_and_ground_state": ["The learned potential PET-MAD, first guess at the structure, which DFT may not use (7 atoms): 8 s on 4 vCPUs (AMD EPYC).", "r²SCAN single point, 5 runs (7 atoms): from 7 s (294 k-points, light settings) to 13 s (720 k-points) on 4 vCPUs (AMD EPYC), summing to 51 s.", "r²SCAN relaxation (7 atoms, 294 k-points, 7 steps): 19 s on 4 vCPUs (AMD EPYC).", "r²SCAN relaxation (7 atoms, 720 k-points, 6 steps): 12 s on 16 vCPUs (AMD EPYC).", "r²SCAN single point with band energies (7 atoms, 384 k-points, bands at 160 k-points): 16 s on 4 vCPUs (AMD EPYC).", "r²SCAN single point with density of states (7 atoms, 144 k-points, 1,152-point k-mesh for the density of states): 15 s on 4 vCPUs (AMD EPYC).", "r²SCAN+SOC single point with density of states (7 atoms, 144 k-points, 1,152-point k-mesh for the density of states): 18 s on 16 vCPUs (AMD EPYC).", "Together these used 15 vCPU-minutes."]}}